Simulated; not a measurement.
{"formula": "La5InS8", "space_group": "I-4", "property": "electronic permittivity and Born charges", "method": {"name": "HSE06 perturbation theory, with the ions held, on the structure from r²SCAN", "program": "dft", "known_error": "In our tests of HSE06 on 19 crystals without moments, the electronic permittivity was typically 2% from the measured one, and at worst 35% too low."}, "notes": ["The indices and the reflectance, at normal incidence, hold well below the gap and above the vibrations, and the polarisability is by Clausius and Mossotti's relation. A single permittivity is a mean over directions, and the single index and the reflectance follow from the mean electronic permittivity. The principal indices are listed lowest first, and the birefringence is their spread.", "Tensors have x along a and y in the plane of a and b, and a Born tensor is that of the atom at its site's listed position, with a row for each direction of the field. An element's sites are numbered in the structure's order.", "The structure's stability wasn't tested in HSE06."], "caution": "Some of these results are doubtful; see the notes after them.", "structure": {"cell": {"a": 8.864, "c": 8.732}, "sites": [["La", "2a", 0, 0, 0], ["La", "8g", 0.1342, 0.248, 0.6198], ["In", "2c", 0, 0.5, 0.25], ["S", "8g", 0.0745, 0.3166, 0.9371], ["S", "8g", 0.0768, 0.1645, 0.3015]], "relaxed_in": "r²SCAN", "starting_structure": "a calculated one from the Alexandria database"}, "values": {"electronic_permittivity": 7.7, "refractive_index": 2.77, "principal_refractive_indices": [2.75, 2.787, 2.787], "birefringence": 0.037, "reflectance_below_the_gap": 0.221, "electronic_polarisability_Å3_per_formula_unit": 56.6, "electronic_permittivity_tensor": [[7.76, 0, 0], [0, 7.76, 0], [0, 0, 7.56]], "born_charges_e": [{"site": "La1", "mean": 4.21, "tensor": [[4.2, -0.13, 0], [0.13, 4.2, 0], [0, 0, 4.24]]}, {"site": "La2", "mean": 4.22, "tensor": [[4.15, 0.19, -0.06], [0.13, 4.15, 0.08], [-0.01, 0.09, 4.38]]}, {"site": "In", "mean": 2.36, "tensor": [[2.5, 0.07, 0], [-0.07, 2.5, 0], [0, 0, 2.09]]}, {"site": "S1", "mean": -2.91, "tensor": [[-2.93, -0.16, -0.18], [-0.13, -2.88, -0.13], [-0.23, -0.19, -2.9]]}, {"site": "S2", "mean": -2.96, "tensor": [[-2.88, 0.26, 0.21], [0.26, -2.95, -0.27], [0.09, -0.15, -3.06]]}]}, "ground_state": {"method": "r²SCAN", "program": "dft", "energy_above_hull_meV_per_atom": 38, "magnetic_order": "none"}, "notes_on_the_results": {"notes": ["Where the gap without exact exchange is narrow or closed, as it is here, HSE06's electronic permittivity can be far off.", "The remaining notes are on the crystal's structure and ground state.", "At its size, the gap in r²SCAN is typically 20 to 40% too narrow, by our tests, and can be under half the real one."]}, "run_times": {"this_property": ["HSE06 single point (14 atoms, 3×3×3 k-mesh): 20 s on 16 vCPUs (AMD EPYC).", "HSE06 DFPT permittivity and Born charges with their ground state (14 atoms, 3×3×3 k-mesh, further k-points of its own for the field's response): 2.0 min on 32 vCPUs (Intel Xeon).", "Together these used 71 vCPU-minutes."]}}